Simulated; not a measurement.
{"formula": "Ti3Mn", "space_group": "P4/mmm", "property": "optical response and colour of a metal", "method": {"name": "r²SCAN", "program": "dft", "known_error": "In our tests on 21 metals, its reflectance near 633 nm missed the measured one by 4 percentage points in the median, but by 19 to 28 in copper, TiN and AuAl₂, and in an earlier test by 38 in VN."}, "notes": ["The spectrum is that of independent particles, without local fields or spin–orbit coupling. The free electrons' damping isn't calculated, but taken as 0.1 eV. The transitions between bands are smeared by 0.1 eV, and their lifetimes, which would smooth peaks and dips, are left out.", "A reflectance is a flat surface's at normal incidence, and the colour is that of its mirror reflection in daylight. They and ε are means over polarisations. The film is free-standing and has that mean ε, and the sunlight is AM1.5G. The sphere is far smaller than the wavelength, and a value for a range is a mean over photon energy. The dip is the lowest clear local minimum from 390 to 750 nm, and its place is only rough.", "These are the figures of the magnetic order that is given, and can change much with that order. The plasma energy and colour can be far off if the moments are false.", "The lowest plasmon is taken as the first energy at which ε₁ rises through zero with an ε₂ under 2, or under 5 if that zero is sharp. The strongest peak of energy loss can lie far higher. Over 8 eV ε₁ often grazes zero, so the plasmon can be many eV wide, and another zero could have counted. Its energy hasn't been tested against measurement.", "The remaining notes are on the crystal's structure and ground state.", "r²SCAN can give a metal moments that are too large, or that the real one lacks, and can choose the wrong order."], "structure": {"cell": {"a": 3.004, "c": 6.772}, "sites": [["Ti", "1a", 0, 0, 0], ["Ti", "2h", 0.5, 0.5, 0.2907], ["Mn", "1b", 0, 0, 0.5]], "relaxed_in": "r²SCAN", "starting_structure": "a calculated one from the Alexandria database"}, "values": {"unscreened_plasma_energy_of_free_electrons_eV": 3.48, "least_unscreened_plasma_energy_over_polarisations_eV": 2.6, "polarisation_of_plasmon_and_onset": "across c", "lowest_plasmon_eV": 9.63, "interband_onset_eV": null, "reflectance_percent": {"450 nm": 56, "550 nm": 54, "633 nm": 51, "650 nm": 51}, "permittivity_at_633_nm": {"ε1": 9.3, "ε2": 23}, "dip_in_reflectance": {"wavelength_nm": 740, "reflectance_percent": 48}, "interband_ε2": {"0.5 eV": 78, "0.75 eV": 68, "1 eV": 38, "1.25 eV": 23, "1.5 eV": 20, "2 eV": 23, "3 eV": 23, "5 eV": 8.6}, "colour_CIELAB": {"L*": 78, "a*": -1, "b*": -2, "C*": 3}, "sunlight_absorbed_by_an_opaque_piece_percent": 42, "daylight_through_a_10_nm_film_percent": 17, "width_of_hyperbolic_range_eV": 0.0, "absorption_of_a_small_sphere_in_water_um2_per_um3": {"400 to 700 nm": 9.5, "700 to 1350 nm": 5.5}, "mean_interband_ε2_from_800_to_2500_nm": 44}, "ground_state": {"method": "r²SCAN", "program": "dft", "energy_above_hull_meV_per_atom": 49, "magnetic_order": "antiferromagnetic"}, "notes_on_the_results": {"notes": ["The free electrons' plasma energy is 3.48 eV (3.9 across c and 2.6 along c). The plasmon is given for light polarised across c, where the crystal conducts best. That polarisation's ε₁ first rises through zero at 1.26 eV, but with an ε₂ of 20 that is too damped to count as a plasmon. The lowest zero that is sharp, or has little loss, is the plasmon at 9.63 eV.", "Up to 8 eV, the mean ε₂ of the transitions between bands has local peaks of 79 at 0.6 eV, 26 at 2.5 eV and 4.7 at 7.4 eV. For light polarised across c, the ε₂ of the transitions between bands is already over 1 at 0.3 eV, the lowest energy that is looked at, so no onset is given. A clear window, in which it stays under 1 just above the plasmon, is looked for only where the plasmon lies under 5 eV.", "At 633 nm, depending on the polarisation, it reflects 53% across c and 47% along c, a contrast of 7 points by the unrounded values.", "Between 0.5 and 5 eV, a small sphere of it in water absorbs with its most prominent peak at 1.62 eV, where its cross-section for each volume is 7.7 μm² per μm³ and ε is −0.32 + 14i for the polarisation that absorbs most. By 5 eV that cross-section has risen further, to 44. The sphere's plasmon needs ε₁ near −3.5 and a small ε₂.", "From 2.79 eV to 3.28 eV, ε₁ is negative for one polarisation and positive for another, and that is the widest of several such stretches. But to count as hyperbolic it has to be larger in size than ε₂ in both, and no such range is 0.05 eV wide. Within that stretch it comes nearest at 2.96 eV, where ε is 3.3 + 22i across c and −4.2 + 25i along c.", "The remaining notes are on the crystal's structure and ground state.", "Another structure of this formula, one from Alexandria in space group Immm, lies 47 meV per atom below the crystal."]}, "run_times": {"this_property": ["r²SCAN single point with independent-particle optics (8 atoms, 720 k-points, 180-point k-mesh for the optics, 130 bands, k·p interpolation between the k-points, spin-polarised): 2.0 min on 4 vCPUs (AMD EPYC)."]}}